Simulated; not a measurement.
{"series": "A dangling bond takes a halogen from a molecule (the surface: 4H-SiC(0001), with one H on each top Si atom; the site: 1; the atom's end groups: none; the atom's bonds to the solid: 3)", "what_changes": "the etchant", "about": "These values are gathered from the members' own records, and the series may have further members that aren't given here. A pair of members is compared in the methods that have both. The methods disagree on it if two put it in opposite orders, each by more than any stated margin, and it's otherwise too close to tell if one is within that margin. Signs are counted likewise. A percentage is null where the mean size is within the margin. Agreement between methods doesn't show that they're right.", "quantities": [{"quantity": "the barrier from the lowest earlier minimum on the surface to the saddle, in eV", "methods_and_checks": [{"for": ["BCl₃", "Br₂", "CCl₄", "CF₃I", "CF₄", "CHF₃", "CH₂F₂", "CH₃Cl", "CH₃F", "COF₂", "ClF₃", "Cl₂", "C₂F₆", "FNO", "HCl", "HF", "IF₅", "NF₃", "PF₅", "SF₄", "SF₆", "XeF₂"], "about": "Plane-wave PAW DFT on slabs in VASP 6.6.1, with no zero-point terms. A learned potential proposed the structures, r²SCAN+rVV10 converged them, and any other method is a single point on those. For five abstractions of H from silanes and germane by H or Br atoms in the gas, whose measured activation energies are 0.03 to 0.22 eV, r²SCAN+rVV10 and HSE06-D3(BJ) gave no barrier, and CCSD(T) on r²SCAN+rVV10's paths was 67% too low, so all missed our mark. These checks, and any counts of repeated searches, are from calculations in our DFT code, another code. The quickest 26 of 28 steps that were searched afresh in both codes had the same sort of outcome, though in one a search found only a part of the path. Their r²SCAN+rVV10 barriers and other energies differed by a mean 0.018 eV (under 2%), and by at most 0.05 eV but for two reaction energies (0.13 and 0.28 eV), whose searches probably found different products. The other 2 weren't compared. RPBE has no dispersion term, so can put a state that dispersion binds, as it does a large adsorbed molecule, far too high. The methods' agreement is therefore also counted without it. A value “on a cluster” is a hybrid's on the slab, corrected to the named method on a cluster that is cut from it, and so isn't independent of that hybrid's."}, {"for": ["F₂", "HBr"], "about": "Plane-wave PAW DFT on slabs in VASP 6.6.1, with no zero-point terms. A learned potential proposed the structures, r²SCAN+rVV10 converged them, and any other method is a single point on those. For five abstractions of H from silanes and germane by H or Br atoms in the gas, whose measured activation energies are 0.03 to 0.22 eV, r²SCAN+rVV10 and HSE06-D3(BJ) gave no barrier, and CCSD(T) on r²SCAN+rVV10's paths was 67% too low, so all missed our mark. These checks, and any counts of repeated searches, are from calculations in our DFT code, another code. The quickest 26 of 28 steps that were searched afresh in both codes had the same sort of outcome, though in one a search found only a part of the path. Their r²SCAN+rVV10 barriers and other energies differed by a mean 0.018 eV (under 2%), and by at most 0.05 eV but for two reaction energies (0.13 and 0.28 eV), whose searches probably found different products. The other 2 weren't compared. RPBE has no dispersion term, so can put a state that dispersion binds, as it does a large adsorbed molecule, far too high. The methods' agreement is therefore also counted without it."}], "members": [{"member": "BCl₃", "note": "Its own record lists a doubt.", "r²SCAN+rVV10": 0.55, "CCSD(T) on a cluster": 0.76, "HSE06-D3(BJ)": 0.58, "rev-vdW-DF2": 0.55, "RPBE": 0.88, "ωB97M-V on a cluster": 0.71}, {"member": "Br₂", "note": "A path with no barrier was found."}, {"member": "CCl₄", "note": "A path with no barrier was found."}, {"member": "CF₃I", "note": "A path with no barrier was found."}, {"member": "CF₄", "note": "Its own record lists a doubt.", "r²SCAN+rVV10": 1.09, "CCSD(T) on a cluster": 1.55, "HSE06-D3(BJ)": 1.3, "rev-vdW-DF2": 0.86, "RPBE": 1.06, "ωB97M-V on a cluster": 1.33}, {"member": "CHF₃", "note": "Its own record lists a doubt.", "r²SCAN+rVV10": 0.97, "CCSD(T) on a cluster": 1.42, "HSE06-D3(BJ)": 1.19, "rev-vdW-DF2": 0.78, "RPBE": 0.99, "ωB97M-V on a cluster": 1.22}, {"member": "CH₂F₂", "note": "Its own record lists a doubt.", "r²SCAN+rVV10": 0.79, "CCSD(T) on a cluster": 1.18, "HSE06-D3(BJ)": 0.99, "rev-vdW-DF2": 0.63, "RPBE": 0.85, "ωB97M-V on a cluster": 1.0}, {"member": "CH₃Cl", "note": "Its own record lists a doubt.", "r²SCAN+rVV10": 0.08, "CCSD(T) on a cluster": 0.25, "HSE06-D3(BJ)": 0.14, "rev-vdW-DF2": 0.06, "RPBE": 0.23, "ωB97M-V on a cluster": 0.23}, {"member": "CH₃F", "note": "Its own record lists a doubt.", "r²SCAN+rVV10": 0.57, "CCSD(T) on a cluster": 0.88, "HSE06-D3(BJ)": 0.73, "rev-vdW-DF2": 0.43, "RPBE": 0.67, "ωB97M-V on a cluster": 0.72}, {"member": "COF₂", "note": "Its own record lists a doubt.", "r²SCAN+rVV10": 0.91, "HSE06-D3(BJ)": 1.11, "rev-vdW-DF2": 0.7, "RPBE": 0.9, "ωB97M-V on a cluster": 1.17}, {"member": "ClF₃", "note": "A path with no barrier was found. One of its states has no gap, and so no true spin state."}, {"member": "Cl₂", "note": "A path with no barrier was found."}, {"member": "C₂F₆", "note": "Its own record lists a doubt.", "r²SCAN+rVV10": 0.93, "HSE06-D3(BJ)": 1.14, "rev-vdW-DF2": 0.72, "RPBE": 0.93, "ωB97M-V on a cluster": 1.17}, {"member": "FNO", "note": "A path with no barrier was found."}, {"member": "F₂", "note": "A path with no barrier was found."}, {"member": "HBr", "note": "No path was found."}, {"member": "HCl", "note": "Its own record lists a doubt.", "r²SCAN+rVV10": 0.47, "HSE06-D3(BJ)": 0.51, "rev-vdW-DF2": 0.44, "RPBE": 0.65}, {"member": "HF", "note": "Its own record lists a doubt.", "r²SCAN+rVV10": 0.89, "CCSD(T) on a cluster": 1.12, "HSE06-D3(BJ)": 1.05, "rev-vdW-DF2": 0.88, "RPBE": 1.14, "ωB97M-V on a cluster": 0.92}, {"member": "IF₅", "note": "A path with no barrier was found."}, {"member": "NF₃", "note": "Its own record lists a doubt.", "r²SCAN+rVV10": 0.09, "CCSD(T) on a cluster": 0.31, "HSE06-D3(BJ)": 0.21, "rev-vdW-DF2": 0.03, "RPBE": 0.08, "ωB97M-V on a cluster": 0.28}, {"member": "PF₅", "note": "Its own record lists a doubt.", "r²SCAN+rVV10": 0.71, "HSE06-D3(BJ)": 0.84, "rev-vdW-DF2": 0.45, "RPBE": 0.65, "ωB97M-V on a cluster": 0.96}, {"member": "SF₄", "note": "Its own record lists a doubt.", "r²SCAN+rVV10": 0.51, "CCSD(T) on a cluster": 0.79, "HSE06-D3(BJ)": 0.64, "rev-vdW-DF2": 0.36, "RPBE": 0.29, "ωB97M-V on a cluster": 0.73}, {"member": "SF₆", "note": "Its own record lists a doubt.", "r²SCAN+rVV10": 0.18, "HSE06-D3(BJ)": 0.34, "rev-vdW-DF2": -0.08, "RPBE": 0.16, "ωB97M-V on a cluster": 0.46}, {"member": "XeF₂", "note": "A path with no barrier was found."}], "agreement": {"margin": 0.03, "all methods but CCSD(T) on a cluster and RPBE and ωB97M-V on a cluster": {"on_each_member's_sign": {"agree": 12, "disagree": 1, "too_close_to_tell": 1}, "on_each_pair's_order": {"agree": 76, "disagree": 9, "too_close_to_tell": 6}}, "all methods": {"on_each_member's_sign": {"agree": 12, "disagree": 1, "too_close_to_tell": 1}, "on_each_pair's_order": {"agree": 71, "disagree": 13, "too_close_to_tell": 7}}, "HSE06-D3(BJ) against r²SCAN+rVV10": {"on_each_member's_sign": {"agree": 14, "disagree": 0}, "on_each_pair's_order": {"agree": 86, "disagree": 1, "too_close_to_tell": 4}, "mean_difference": 0.145, "mean_absolute_difference_as_percent_of_the_mean_size": 23.2, "mean_absolute_difference_in_changes_between_members_as_percent_of_their_mean_size": 18.9}, "rev-vdW-DF2 against r²SCAN+rVV10": {"on_each_member's_sign": {"agree": 12, "disagree": 1, "too_close_to_tell": 1}, "on_each_pair's_order": {"agree": 77, "disagree": 6, "too_close_to_tell": 8}, "mean_difference": -0.138, "mean_absolute_difference_as_percent_of_the_mean_size": 22.1, "mean_absolute_difference_in_changes_between_members_as_percent_of_their_mean_size": 28.8}, "RPBE against r²SCAN+rVV10": {"on_each_member's_sign": {"agree": 14, "disagree": 0}, "on_each_pair's_order": {"agree": 76, "disagree": 6, "too_close_to_tell": 9}, "mean_difference": 0.0529, "mean_absolute_difference_as_percent_of_the_mean_size": 16.5, "mean_absolute_difference_in_changes_between_members_as_percent_of_their_mean_size": 40.7}, "ωB97M-V on a cluster against r²SCAN+rVV10": {"on_each_member's_sign": {"agree": 13, "disagree": 0}, "on_each_pair's_order": {"agree": 70, "disagree": 2, "too_close_to_tell": 6}, "mean_difference": 0.202, "mean_absolute_difference_as_percent_of_the_mean_size": 31.8, "mean_absolute_difference_in_changes_between_members_as_percent_of_their_mean_size": 18.3}, "CCSD(T) on a cluster against r²SCAN+rVV10": {"on_each_member's_sign": {"agree": 9, "disagree": 0}, "on_each_pair's_order": {"agree": 32, "disagree": 1, "too_close_to_tell": 3}, "mean_difference": 0.302, "mean_absolute_difference_as_percent_of_the_mean_size": 49.1, "mean_absolute_difference_in_changes_between_members_as_percent_of_their_mean_size": 29.9}}}, {"quantity": "the largest rise on the whole way from the reactants to the products, any desorption included, in eV", "methods_and_checks": [{"for": ["BCl₃", "Br₂", "CCl₄", "CF₃I", "CF₄", "CHF₃", "CH₂F₂", "CH₃Cl", "CH₃F", "COF₂", "ClF₃", "Cl₂", "C₂F₆", "FNO", "HCl", "HF", "IF₅", "NF₃", "PF₅", "SF₄", "SF₆", "XeF₂"], "about": "Plane-wave PAW DFT on slabs in VASP 6.6.1, with no zero-point terms. A learned potential proposed the structures, r²SCAN+rVV10 converged them, and any other method is a single point on those. For five abstractions of H from silanes and germane by H or Br atoms in the gas, whose measured activation energies are 0.03 to 0.22 eV, r²SCAN+rVV10 and HSE06-D3(BJ) gave no barrier, and CCSD(T) on r²SCAN+rVV10's paths was 67% too low, so all missed our mark. These checks, and any counts of repeated searches, are from calculations in our DFT code, another code. The quickest 26 of 28 steps that were searched afresh in both codes had the same sort of outcome, though in one a search found only a part of the path. Their r²SCAN+rVV10 barriers and other energies differed by a mean 0.018 eV (under 2%), and by at most 0.05 eV but for two reaction energies (0.13 and 0.28 eV), whose searches probably found different products. The other 2 weren't compared. RPBE has no dispersion term, so can put a state that dispersion binds, as it does a large adsorbed molecule, far too high. The methods' agreement is therefore also counted without it. A value “on a cluster” is a hybrid's on the slab, corrected to the named method on a cluster that is cut from it, and so isn't independent of that hybrid's."}, {"for": ["F₂", "HBr"], "about": "Plane-wave PAW DFT on slabs in VASP 6.6.1, with no zero-point terms. A learned potential proposed the structures, r²SCAN+rVV10 converged them, and any other method is a single point on those. For five abstractions of H from silanes and germane by H or Br atoms in the gas, whose measured activation energies are 0.03 to 0.22 eV, r²SCAN+rVV10 and HSE06-D3(BJ) gave no barrier, and CCSD(T) on r²SCAN+rVV10's paths was 67% too low, so all missed our mark. These checks, and any counts of repeated searches, are from calculations in our DFT code, another code. The quickest 26 of 28 steps that were searched afresh in both codes had the same sort of outcome, though in one a search found only a part of the path. Their r²SCAN+rVV10 barriers and other energies differed by a mean 0.018 eV (under 2%), and by at most 0.05 eV but for two reaction energies (0.13 and 0.28 eV), whose searches probably found different products. The other 2 weren't compared. RPBE has no dispersion term, so can put a state that dispersion binds, as it does a large adsorbed molecule, far too high. The methods' agreement is therefore also counted without it."}]}, {"quantity": "the saddle's energy from the gas, in eV", "methods_and_checks": [{"for": ["BCl₃", "Br₂", "CCl₄", "CF₃I", "CF₄", "CHF₃", "CH₂F₂", "CH₃Cl", "CH₃F", "COF₂", "ClF₃", "Cl₂", "C₂F₆", "FNO", "HCl", "HF", "IF₅", "NF₃", "PF₅", "SF₄", "SF₆", "XeF₂"], "about": "Plane-wave PAW DFT on slabs in VASP 6.6.1, with no zero-point terms. A learned potential proposed the structures, r²SCAN+rVV10 converged them, and any other method is a single point on those. For five abstractions of H from silanes and germane by H or Br atoms in the gas, whose measured activation energies are 0.03 to 0.22 eV, r²SCAN+rVV10 and HSE06-D3(BJ) gave no barrier, and CCSD(T) on r²SCAN+rVV10's paths was 67% too low, so all missed our mark. These checks, and any counts of repeated searches, are from calculations in our DFT code, another code. The quickest 26 of 28 steps that were searched afresh in both codes had the same sort of outcome, though in one a search found only a part of the path. Their r²SCAN+rVV10 barriers and other energies differed by a mean 0.018 eV (under 2%), and by at most 0.05 eV but for two reaction energies (0.13 and 0.28 eV), whose searches probably found different products. The other 2 weren't compared. RPBE has no dispersion term, so can put a state that dispersion binds, as it does a large adsorbed molecule, far too high. The methods' agreement is therefore also counted without it. A value “on a cluster” is a hybrid's on the slab, corrected to the named method on a cluster that is cut from it, and so isn't independent of that hybrid's."}, {"for": ["F₂", "HBr"], "about": "Plane-wave PAW DFT on slabs in VASP 6.6.1, with no zero-point terms. A learned potential proposed the structures, r²SCAN+rVV10 converged them, and any other method is a single point on those. For five abstractions of H from silanes and germane by H or Br atoms in the gas, whose measured activation energies are 0.03 to 0.22 eV, r²SCAN+rVV10 and HSE06-D3(BJ) gave no barrier, and CCSD(T) on r²SCAN+rVV10's paths was 67% too low, so all missed our mark. These checks, and any counts of repeated searches, are from calculations in our DFT code, another code. The quickest 26 of 28 steps that were searched afresh in both codes had the same sort of outcome, though in one a search found only a part of the path. Their r²SCAN+rVV10 barriers and other energies differed by a mean 0.018 eV (under 2%), and by at most 0.05 eV but for two reaction energies (0.13 and 0.28 eV), whose searches probably found different products. The other 2 weren't compared. RPBE has no dispersion term, so can put a state that dispersion binds, as it does a large adsorbed molecule, far too high. The methods' agreement is therefore also counted without it."}], "members": [{"member": "BCl₃", "note": "Its own record lists a doubt.", "r²SCAN+rVV10": 0.25, "CCSD(T) on a cluster": 0.39, "HSE06-D3(BJ)": 0.18, "rev-vdW-DF2": 0.24, "RPBE": 1.01, "ωB97M-V on a cluster": 0.34}, {"member": "Br₂", "note": "A path with no barrier was found."}, {"member": "CCl₄", "note": "A path with no barrier was found."}, {"member": "CF₃I", "note": "A path with no barrier was found."}, {"member": "CF₄", "note": "Its own record lists a doubt.", "r²SCAN+rVV10": 0.95, "CCSD(T) on a cluster": 1.43, "HSE06-D3(BJ)": 1.18, "rev-vdW-DF2": 0.73, "RPBE": 1.08, "ωB97M-V on a cluster": 1.21}, {"member": "CHF₃", "note": "Its own record lists a doubt.", "r²SCAN+rVV10": 0.83, "CCSD(T) on a cluster": 1.3, "HSE06-D3(BJ)": 1.05, "rev-vdW-DF2": 0.65, "RPBE": 1.06, "ωB97M-V on a cluster": 1.09}, {"member": "CH₂F₂", "note": "Its own record lists a doubt.", "r²SCAN+rVV10": 0.64, "CCSD(T) on a cluster": 1.05, "HSE06-D3(BJ)": 0.84, "rev-vdW-DF2": 0.49, "RPBE": 0.9, "ωB97M-V on a cluster": 0.87}, {"member": "CH₃Cl", "note": "Its own record lists a doubt.", "r²SCAN+rVV10": -0.11, "CCSD(T) on a cluster": 0.05, "HSE06-D3(BJ)": -0.1, "rev-vdW-DF2": -0.15, "RPBE": 0.31, "ωB97M-V on a cluster": 0.02}, {"member": "CH₃F", "note": "Its own record lists a doubt.", "r²SCAN+rVV10": 0.44, "CCSD(T) on a cluster": 0.76, "HSE06-D3(BJ)": 0.6, "rev-vdW-DF2": 0.3, "RPBE": 0.7, "ωB97M-V on a cluster": 0.61}, {"member": "COF₂", "note": "Its own record lists a doubt.", "r²SCAN+rVV10": 0.75, "HSE06-D3(BJ)": 0.95, "rev-vdW-DF2": 0.56, "RPBE": 0.96, "ωB97M-V on a cluster": 1.03}, {"member": "ClF₃", "note": "A path with no barrier was found. One of its states has no gap, and so no true spin state."}, {"member": "Cl₂", "note": "A path with no barrier was found."}, {"member": "C₂F₆", "note": "Its own record lists a doubt.", "r²SCAN+rVV10": 0.71, "HSE06-D3(BJ)": 0.94, "rev-vdW-DF2": 0.53, "RPBE": 1.0, "ωB97M-V on a cluster": 1.0}, {"member": "FNO", "note": "A path with no barrier was found."}, {"member": "F₂", "note": "A path with no barrier was found."}, {"member": "HBr", "note": "No path was found."}, {"member": "HCl", "note": "Its own record lists a doubt.", "r²SCAN+rVV10": 0.2, "CCSD(T) on a cluster": 0.42, "HSE06-D3(BJ)": 0.21, "rev-vdW-DF2": 0.17, "RPBE": 0.64, "ωB97M-V on a cluster": 0.34}, {"member": "HF", "note": "Its own record lists a doubt.", "r²SCAN+rVV10": 0.68, "CCSD(T) on a cluster": 1.02, "HSE06-D3(BJ)": 0.85, "rev-vdW-DF2": 0.68, "RPBE": 1.07, "ωB97M-V on a cluster": 0.8}, {"member": "IF₅", "note": "A path with no barrier was found."}, {"member": "NF₃", "note": "Its own record lists a doubt.", "r²SCAN+rVV10": -0.06, "CCSD(T) on a cluster": 0.19, "HSE06-D3(BJ)": 0.08, "rev-vdW-DF2": -0.12, "RPBE": 0.13, "ωB97M-V on a cluster": 0.17}, {"member": "PF₅", "note": "Its own record lists a doubt.", "r²SCAN+rVV10": 0.49, "HSE06-D3(BJ)": 0.58, "rev-vdW-DF2": 0.25, "RPBE": 0.72, "ωB97M-V on a cluster": 0.73}, {"member": "SF₄", "note": "Its own record lists a doubt.", "r²SCAN+rVV10": 0.16, "CCSD(T) on a cluster": 0.61, "HSE06-D3(BJ)": 0.29, "rev-vdW-DF2": 0.01, "RPBE": 0.45, "ωB97M-V on a cluster": 0.49}, {"member": "SF₆", "note": "Its own record lists a doubt.", "r²SCAN+rVV10": 0.03, "HSE06-D3(BJ)": 0.18, "rev-vdW-DF2": -0.23, "RPBE": 0.15, "ωB97M-V on a cluster": 0.32}, {"member": "XeF₂", "note": "A path with no barrier was found."}], "agreement": {"margin": 0.03, "all methods but CCSD(T) on a cluster and RPBE and ωB97M-V on a cluster": {"on_each_member's_sign": {"agree": 11, "disagree": 2, "too_close_to_tell": 1}, "on_each_pair's_order": {"agree": 76, "disagree": 7, "too_close_to_tell": 8}}, "all methods": {"on_each_member's_sign": {"agree": 10, "disagree": 3, "too_close_to_tell": 1}, "on_each_pair's_order": {"agree": 70, "disagree": 14, "too_close_to_tell": 7}}, "HSE06-D3(BJ) against r²SCAN+rVV10": {"on_each_member's_sign": {"agree": 12, "disagree": 1, "too_close_to_tell": 1}, "on_each_pair's_order": {"agree": 82, "disagree": 2, "too_close_to_tell": 7}, "mean_difference": 0.134, "mean_absolute_difference_as_percent_of_the_mean_size": 31.9, "mean_absolute_difference_in_changes_between_members_as_percent_of_their_mean_size": 25.1}, "rev-vdW-DF2 against r²SCAN+rVV10": {"on_each_member's_sign": {"agree": 12, "disagree": 0, "too_close_to_tell": 2}, "on_each_pair's_order": {"agree": 82, "disagree": 4, "too_close_to_tell": 5}, "mean_difference": -0.132, "mean_absolute_difference_as_percent_of_the_mean_size": 29.4, "mean_absolute_difference_in_changes_between_members_as_percent_of_their_mean_size": 25.0}, "RPBE against r²SCAN+rVV10": {"on_each_member's_sign": {"agree": 11, "disagree": 2, "too_close_to_tell": 1}, "on_each_pair's_order": {"agree": 76, "disagree": 8, "too_close_to_tell": 7}, "mean_difference": 0.301, "mean_absolute_difference_as_percent_of_the_mean_size": 67.0, "mean_absolute_difference_in_changes_between_members_as_percent_of_their_mean_size": 41.4}, "ωB97M-V on a cluster against r²SCAN+rVV10": {"on_each_member's_sign": {"agree": 11, "disagree": 1, "too_close_to_tell": 2}, "on_each_pair's_order": {"agree": 83, "disagree": 3, "too_close_to_tell": 5}, "mean_difference": 0.219, "mean_absolute_difference_as_percent_of_the_mean_size": 48.6, "mean_absolute_difference_in_changes_between_members_as_percent_of_their_mean_size": 21.2}, "CCSD(T) on a cluster against r²SCAN+rVV10": {"on_each_member's_sign": {"agree": 8, "disagree": 2}, "on_each_pair's_order": {"agree": 41, "disagree": 2, "too_close_to_tell": 2}, "mean_difference": 0.324, "mean_absolute_difference_as_percent_of_the_mean_size": 75.0, "mean_absolute_difference_in_changes_between_members_as_percent_of_their_mean_size": 34.6}}}, {"quantity": "the adsorption energy, in eV"}, {"quantity": "the reaction energy, in eV", "methods_and_checks": [{"for": ["BCl₃", "Br₂", "CCl₄", "CF₃I", "CF₄", "CHF₃", "CH₂F₂", "CH₃Cl", "CH₃F", "COF₂", "ClF₃", "Cl₂", "C₂F₆", "FNO", "HCl", "HF", "IF₅", "NF₃", "PF₅", "SF₄", "SF₆", "XeF₂"], "about": "Plane-wave PAW DFT on slabs in VASP 6.6.1, with no zero-point terms. A learned potential proposed the structures, r²SCAN+rVV10 converged them, and any other method is a single point on those. For five abstractions of H from silanes and germane by H or Br atoms in the gas, whose measured activation energies are 0.03 to 0.22 eV, r²SCAN+rVV10 and HSE06-D3(BJ) gave no barrier, and CCSD(T) on r²SCAN+rVV10's paths was 67% too low, so all missed our mark. These checks, and any counts of repeated searches, are from calculations in our DFT code, another code. The quickest 26 of 28 steps that were searched afresh in both codes had the same sort of outcome, though in one a search found only a part of the path. Their r²SCAN+rVV10 barriers and other energies differed by a mean 0.018 eV (under 2%), and by at most 0.05 eV but for two reaction energies (0.13 and 0.28 eV), whose searches probably found different products. The other 2 weren't compared. RPBE has no dispersion term, so can put a state that dispersion binds, as it does a large adsorbed molecule, far too high. The methods' agreement is therefore also counted without it. A value “on a cluster” is a hybrid's on the slab, corrected to the named method on a cluster that is cut from it, and so isn't independent of that hybrid's."}, {"for": ["F₂", "HBr"], "about": "Plane-wave PAW DFT on slabs in VASP 6.6.1, with no zero-point terms. A learned potential proposed the structures, r²SCAN+rVV10 converged them, and any other method is a single point on those. For five abstractions of H from silanes and germane by H or Br atoms in the gas, whose measured activation energies are 0.03 to 0.22 eV, r²SCAN+rVV10 and HSE06-D3(BJ) gave no barrier, and CCSD(T) on r²SCAN+rVV10's paths was 67% too low, so all missed our mark. These checks, and any counts of repeated searches, are from calculations in our DFT code, another code. The quickest 26 of 28 steps that were searched afresh in both codes had the same sort of outcome, though in one a search found only a part of the path. Their r²SCAN+rVV10 barriers and other energies differed by a mean 0.018 eV (under 2%), and by at most 0.05 eV but for two reaction energies (0.13 and 0.28 eV), whose searches probably found different products. The other 2 weren't compared. RPBE has no dispersion term, so can put a state that dispersion binds, as it does a large adsorbed molecule, far too high. The methods' agreement is therefore also counted without it."}], "members": [{"member": "BCl₃", "note": "Its own record lists a doubt.", "r²SCAN+rVV10": 0.18, "CCSD(T) on a cluster": 0.1, "HSE06-D3(BJ)": 0.16, "rev-vdW-DF2": 0.3, "RPBE": 0.57, "ωB97M-V on a cluster": 0.1}, {"member": "Br₂", "note": "Its own record lists a doubt.", "r²SCAN+rVV10": -1.95, "CCSD(T) on a cluster": -2.32, "HSE06-D3(BJ)": -2.12, "rev-vdW-DF2": -1.75, "RPBE": -1.37, "ωB97M-V on a cluster": -2.4}, {"member": "CCl₄", "note": "Its own record lists a doubt.", "r²SCAN+rVV10": -2.04, "CCSD(T) on a cluster": -2.06, "HSE06-D3(BJ)": -2.1, "rev-vdW-DF2": -1.8, "RPBE": -1.64, "ωB97M-V on a cluster": -2.15}, {"member": "CF₃I", "note": "Its own record lists a doubt.", "r²SCAN+rVV10": -1.01, "HSE06-D3(BJ)": -1.3, "rev-vdW-DF2": -0.88, "RPBE": -0.52, "ωB97M-V on a cluster": -1.29}, {"member": "CF₄", "note": "Its own record lists a doubt.", "r²SCAN+rVV10": -1.12, "CCSD(T) on a cluster": -1.16, "HSE06-D3(BJ)": -1.03, "rev-vdW-DF2": -0.99, "RPBE": -0.95, "ωB97M-V on a cluster": -1.16}, {"member": "CHF₃", "note": "Its own record lists a doubt.", "r²SCAN+rVV10": -1.2, "CCSD(T) on a cluster": -1.24, "HSE06-D3(BJ)": -1.1, "rev-vdW-DF2": -1.03, "RPBE": -0.96, "ωB97M-V on a cluster": -1.26}, {"member": "CH₂F₂", "note": "Its own record lists a doubt.", "r²SCAN+rVV10": -1.49, "CCSD(T) on a cluster": -1.54, "HSE06-D3(BJ)": -1.36, "rev-vdW-DF2": -1.24, "RPBE": -1.14, "ωB97M-V on a cluster": -1.56}, {"member": "CH₃Cl", "note": "Its own record lists a doubt.", "r²SCAN+rVV10": -1.2, "CCSD(T) on a cluster": -1.31, "HSE06-D3(BJ)": -1.17, "rev-vdW-DF2": -0.94, "RPBE": -0.63, "ωB97M-V on a cluster": -1.33}, {"member": "CH₃F", "note": "Its own record lists a doubt.", "r²SCAN+rVV10": -1.87, "CCSD(T) on a cluster": -1.92, "HSE06-D3(BJ)": -1.68, "rev-vdW-DF2": -1.51, "RPBE": -1.41, "ωB97M-V on a cluster": -1.89}, {"member": "COF₂", "note": "Its own record lists a doubt.", "r²SCAN+rVV10": -1.34, "CCSD(T) on a cluster": -1.52, "HSE06-D3(BJ)": -1.23, "rev-vdW-DF2": -1.22, "RPBE": -1.13, "ωB97M-V on a cluster": -1.47}, {"member": "ClF₃", "note": "Its own record lists a doubt. One of its states has no gap, and so no true spin state.", "r²SCAN+rVV10": -4.56, "CCSD(T) on a cluster": -4.76, "HSE06-D3(BJ)": -4.53, "rev-vdW-DF2": -4.34, "RPBE": -4.23, "ωB97M-V on a cluster": -4.72}, {"member": "Cl₂", "note": "Its own record lists a doubt.", "r²SCAN+rVV10": -2.28, "CCSD(T) on a cluster": -2.56, "HSE06-D3(BJ)": -2.34, "rev-vdW-DF2": -2.0, "RPBE": -1.67, "ωB97M-V on a cluster": -2.54}, {"member": "C₂F₆", "note": "Its own record lists a doubt.", "r²SCAN+rVV10": -1.32, "HSE06-D3(BJ)": -1.26, "rev-vdW-DF2": -1.17, "RPBE": -1.15, "ωB97M-V on a cluster": -1.39}, {"member": "FNO", "note": "Its own record lists a doubt.", "r²SCAN+rVV10": -3.71, "CCSD(T) on a cluster": -4.2, "HSE06-D3(BJ)": -3.86, "rev-vdW-DF2": -3.34, "RPBE": -3.17, "ωB97M-V on a cluster": -4.18}, {"member": "F₂", "note": "Its own record lists a doubt.", "r²SCAN+rVV10": -4.99, "HSE06-D3(BJ)": -5.04, "rev-vdW-DF2": -4.41, "RPBE": -4.3}, {"member": "HBr", "note": "Its own record lists a doubt.", "r²SCAN+rVV10": -0.24, "HSE06-D3(BJ)": -0.46, "rev-vdW-DF2": -0.13, "RPBE": 0.27}, {"member": "HCl", "note": "Its own record lists a doubt.", "r²SCAN+rVV10": -0.27, "CCSD(T) on a cluster": -0.42, "HSE06-D3(BJ)": -0.41, "rev-vdW-DF2": -0.13, "RPBE": 0.22, "ωB97M-V on a cluster": -0.53}, {"member": "HF", "note": "Its own record lists a doubt.", "r²SCAN+rVV10": -0.68, "CCSD(T) on a cluster": -0.73, "HSE06-D3(BJ)": -0.63, "rev-vdW-DF2": -0.45, "RPBE": -0.29, "ωB97M-V on a cluster": -0.83}, {"member": "IF₅", "note": "Its own record lists a doubt.", "r²SCAN+rVV10": -2.52, "HSE06-D3(BJ)": -2.62, "rev-vdW-DF2": -2.66, "RPBE": -2.63, "ωB97M-V on a cluster": -2.77}, {"member": "NF₃", "note": "Its own record lists a doubt.", "r²SCAN+rVV10": -4.07, "CCSD(T) on a cluster": -4.28, "HSE06-D3(BJ)": -4.07, "rev-vdW-DF2": -3.77, "RPBE": -3.66, "ωB97M-V on a cluster": -4.27}, {"member": "PF₅", "note": "Its own record lists a doubt.", "r²SCAN+rVV10": -1.06, "HSE06-D3(BJ)": -1.05, "rev-vdW-DF2": -1.13, "RPBE": -1.11, "ωB97M-V on a cluster": -1.16}, {"member": "SF₄", "note": "Its own record lists a doubt.", "r²SCAN+rVV10": -2.56, "CCSD(T) on a cluster": -2.63, "HSE06-D3(BJ)": -2.52, "rev-vdW-DF2": -2.48, "RPBE": -2.41, "ωB97M-V on a cluster": -2.67}, {"member": "SF₆", "note": "Its own record lists a doubt.", "r²SCAN+rVV10": -2.35, "HSE06-D3(BJ)": -2.25, "rev-vdW-DF2": -2.39, "RPBE": -2.41, "ωB97M-V on a cluster": -2.36}, {"member": "XeF₂", "note": "Its own record lists a doubt.", "r²SCAN+rVV10": -4.09, "CCSD(T) on a cluster": -4.18, "HSE06-D3(BJ)": -4.16, "rev-vdW-DF2": -3.73, "RPBE": -3.63, "ωB97M-V on a cluster": -4.45}], "agreement": {"margin": 0.03, "all methods but CCSD(T) on a cluster and RPBE and ωB97M-V on a cluster": {"on_each_member's_sign": {"agree": 24, "disagree": 0}, "on_each_pair's_order": {"agree": 258, "disagree": 14, "too_close_to_tell": 4}}, "all methods": {"on_each_member's_sign": {"agree": 22, "disagree": 2}, "on_each_pair's_order": {"agree": 249, "disagree": 18, "too_close_to_tell": 9}}, "HSE06-D3(BJ) against r²SCAN+rVV10": {"on_each_member's_sign": {"agree": 24, "disagree": 0}, "on_each_pair's_order": {"agree": 262, "disagree": 8, "too_close_to_tell": 6}, "mean_difference": -0.0163, "mean_absolute_difference_as_percent_of_the_mean_size": 4.7, "mean_absolute_difference_in_changes_between_members_as_percent_of_their_mean_size": 8.6}, "rev-vdW-DF2 against r²SCAN+rVV10": {"on_each_member's_sign": {"agree": 24, "disagree": 0}, "on_each_pair's_order": {"agree": 266, "disagree": 5, "too_close_to_tell": 5}, "mean_difference": 0.19, "mean_absolute_difference_as_percent_of_the_mean_size": 10.5, "mean_absolute_difference_in_changes_between_members_as_percent_of_their_mean_size": 10.7}, "RPBE against r²SCAN+rVV10": {"on_each_member's_sign": {"agree": 22, "disagree": 2}, "on_each_pair's_order": {"agree": 259, "disagree": 6, "too_close_to_tell": 11}, "mean_difference": 0.35, "mean_absolute_difference_as_percent_of_the_mean_size": 18.4, "mean_absolute_difference_in_changes_between_members_as_percent_of_their_mean_size": 15.6}, "ωB97M-V on a cluster against r²SCAN+rVV10": {"on_each_member's_sign": {"agree": 22, "disagree": 0}, "on_each_pair's_order": {"agree": 220, "disagree": 6, "too_close_to_tell": 5}, "mean_difference": -0.171, "mean_absolute_difference_as_percent_of_the_mean_size": 8.8, "mean_absolute_difference_in_changes_between_members_as_percent_of_their_mean_size": 10.3}, "CCSD(T) on a cluster against r²SCAN+rVV10": {"on_each_member's_sign": {"agree": 17, "disagree": 0}, "on_each_pair's_order": {"agree": 131, "disagree": 1, "too_close_to_tell": 4}, "mean_difference": -0.146, "mean_absolute_difference_as_percent_of_the_mean_size": 7.2, "mean_absolute_difference_in_changes_between_members_as_percent_of_their_mean_size": 8.7}}}]}